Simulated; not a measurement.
{"material": "amorphous Al₅₇Si₄₃ oxide", "family": "silicate glasses and oxynitrides", "design": {"base": "Si", "second": "Al", "second_percent": 57, "third": null, "third_percent": 0, "fourth": null, "fourth_percent": 0, "nitrogen": 0}, "nominal_atomic_percent": {"Al": 20.99, "O": 63.17, "Si": 15.84}, "method": "One cell of this glass, which learned potentials quenched from the melt and DFT then relaxed. One cell's values scatter about the glass's. Springs kept the hot anions from pairing. So fast a quench leaves more disorder than a real glass has, and the composition may really crystallise or unmix. VASP then calculated the cells in r²SCAN+rVV10 at one k-point, without spin. A cell counts as relaxed if no force is over 0.15 eV/Å. A learned potential proposes how the ions follow a strain or a field, and directions in which it slides are pinned. That can leave one cell's modulus a fifth too high. The moduli are Voigt's averages, an upper bound. Neighbours are counted within 1.32 times the cation's usual distance to its three nearest anions, and their means are over the cations. The mean bond length averages each kind of bond's median. The formation energy is from the elements' crystals and molecules, whose runs had their own cutoff and k-meshes, with no correction. The electrons' responses are plain r²SCAN's. The spectrum is of independent electrons on a finer mesh, with the empty bands raised by HSE06's shift. Tauc's line is fitted where α is 30,000 to 200,000 per cm, and no gap is given where it ends well below the cells' lowest transitions. The index is at 633 nm, from ε∞ in a finite field, with that spectrum's dispersion.", "check_against_measurements": {"summary": "Against measurements on dense films and bulk glasses of oxides and oxynitrides, this method's mean error, and its root-mean-square error in a change, were: density 1% low and 5% (45 cases); Young's modulus 18% low and 21% (29 cases); index 1% high and 3% (34 cases); dielectric constant κ 3% low and 37% (76 cases); Tauc gap 13% low and 23% (31 cases, and 1 with no value). Over amorphous materials of all sorts, they were 1% high and 2% for 50 bond lengths, and 1% high and 13% for 53 coordination numbers. No formation energy or thermal conductivity was compared.", "properties": {"density": {"bar": "met", "least_change_taken_as_resolved": "12%"}, "Young's modulus": {"bar": "missed, with an error in a change of 21% (23% among films), against a bar of 11% and 64% for predicting no change", "least_change_taken_as_resolved": "26%"}, "refractive index": {"bar": "missed, with an error in a change of 4.1% among films, against a bar of 3.5% and 19% for predicting no change", "least_change_taken_as_resolved": "7%"}, "dielectric constant κ": {"bar": "missed, with an error in a change of 37% (45% among films), against a bar of 15% and 90% for predicting no change", "least_change_taken_as_resolved": "45%"}, "Tauc gap": {"bar": "missed, with an error in a change of 23%, against a bar of 9% and 39% for predicting no change", "least_change_taken_as_resolved": "26%"}, "mean bond length": {"bar": "missed, with an error in a change of 2.7% among films, against a bar of 2% and 22% for predicting no change", "least_change_taken_as_resolved": "4%"}, "mean coordination number": {"bar": "missed, with an error in a change of 13% (15% among films), against a bar of 10% and 69% for predicting no change", "least_change_taken_as_resolved": "17%"}}}, "atoms_in_the_cell": {"Al": 22, "O": 65, "Si": 16}, "density_g_per_cm3": 2.752, "youngs_modulus_gpa": 113.718, "mean_coordination": 4.316, "mean_bond_length_angstrom": 1.748, "formation_energy_ev_per_atom": -3.052, "static_dielectric_constant": 5.879, "refractive_index": 1.589, "tauc_gap_ev": 6.069, "bulk_modulus_gpa": 78.317, "shear_modulus_gpa": 45.198, "electronic_dielectric_constant": 2.494, "hse06_gap_between_levels_at_gamma_ev": 5.478, "failures": [], "structure_from_the_learned_potential": {"cubic_cell_side_angstrom": 10.817, "positions_angstrom": {"Al": [[3.235, 5.436, 5.713], [5.498, 7.249, 4.326], [4.478, 3.9, 0.825], [7.061, 9.319, 0.09], [5.618, 0.873, 10.399], [9.526, 5.549, 2.586], [10.736, 9.888, 9.055], [4.649, 8.061, 1.287], [3.016, 1.612, 0.937], [9.19, 2.675, 6.475], [9.18, 5.177, 7.768], [9.434, 2.642, 1.777], [0.584, 0.681, 1.783], [6.832, 6.018, 1.835], [1.102, 3.652, 0.606], [0.066, 7.514, 4.131], [2.842, 4.849, 9.045], [3.286, 7.403, 8.032], [7.009, 9.151, 2.876], [0.543, 6.332, 9.108], [5.687, 5.961, 9.831], [4.801, 10.194, 8.357]], "O": [[9.443, 2.125, 0.097], [7.05, 8.382, 6.919], [7.695, 5.967, 7.616], [9.283, 10.772, 9.42], [1.65, 0.665, 5.13], [4.261, 4.942, 10.211], [3.703, 7.112, 5.101], [5.332, 6.952, 8.357], [9.922, 7.452, 2.668], [3.144, 3.185, 8.481], [3.158, 8.452, 0.551], [7.353, 0.303, 0.385], [8.427, 2.026, 5.094], [9.61, 5.874, 9.445], [0.002, 9.853, 1.737], [10.413, 5.805, 4.297], [7.65, 7.816, 9.999], [6.958, 4.704, 9.924], [10.148, 7.812, 0.124], [10.805, 8.158, 8.441], [3.373, 5.645, 7.437], [4.814, 2.171, 0.567], [10.449, 4.225, 1.687], [1.613, 4.836, 5.471], [1.188, 4.635, 9.928], [8.52, 3.458, 8.05], [3.594, 0.161, 10.808], [3.906, 1.589, 3.967], [0.507, 10.178, 7.231], [7.866, 10.568, 3.465], [1.616, 7.789, 3.528], [4.464, 2.189, 6.303], [3.469, 9.139, 8.857], [1.276, 10.004, 10.089], [10.637, 1.797, 6.812], [4.976, 9.919, 6.697], [4.038, 4.277, 4.725], [2.813, 3.522, 1.287], [5.784, 3.476, 8.015], [5.978, 6.319, 5.716], [8.27, 8.945, 1.473], [6.783, 7.268, 3.054], [2.284, 0.607, 2.419], [2.242, 6.703, 9.274], [1.238, 1.831, 0.515], [7.442, 10.743, 6.017], [10.381, 1.627, 2.755], [0.047, 5.818, 7.325], [9.945, 10.72, 5.066], [6.034, 8.986, 4.529], [4.235, 7.593, 2.917], [10.57, 8.126, 5.69], [5.847, 9.316, 1.485], [7.737, 2.612, 2.089], [9.607, 4.309, 6.082], [3.29, 9.722, 4.175], [4.77, 1.132, 8.682], [7.175, 1.938, 9.551], [7.907, 4.921, 3.167], [5.914, 9.984, 9.672], [6.101, 2.942, 4.169], [8.448, 6.048, 1.04], [2.143, 8.057, 6.836], [5.68, 6.759, 0.612], [5.789, 4.478, 1.973]], "Si": [[9.855, 8.641, 1.517], [2.78, 0.434, 3.981], [4.451, 2.529, 7.873], [6.904, 3.613, 2.962], [7.108, 3.459, 8.914], [4.61, 2.8, 4.812], [0.288, 0.513, 5.994], [8.848, 6.879, 10.489], [0.637, 8.498, 6.957], [8.414, 0.44, 4.786], [6.506, 6.875, 7.12], [8.458, 1.064, 10.278], [2.807, 9.615, 10.334], [0.118, 5.173, 5.748], [3.079, 8.131, 3.964], [6.377, 9.556, 6.027]]}}, "structure_relaxed_by_dft": {"cubic_cell_side_angstrom": 10.791, "positions_angstrom": {"Al": [[3.246, 5.426, 5.7], [5.5, 7.235, 4.316], [4.462, 3.9, 0.831], [7.039, 9.292, 0.078], [5.582, 0.86, 10.388], [9.511, 5.529, 2.587], [10.697, 9.861, 9.029], [4.629, 8.035, 1.283], [3.005, 1.617, 0.938], [9.16, 2.667, 6.461], [9.17, 5.153, 7.755], [9.406, 2.64, 1.756], [0.578, 0.679, 1.773], [6.817, 5.998, 1.836], [1.097, 3.648, 0.599], [0.05, 7.498, 4.123], [2.83, 4.847, 9.026], [3.283, 7.39, 8.005], [6.993, 9.134, 2.861], [0.543, 6.319, 9.099], [5.675, 5.953, 9.804], [4.782, 10.172, 8.334]], "O": [[9.407, 2.132, 0.074], [7.074, 8.378, 6.892], [7.69, 5.952, 7.605], [9.235, 10.721, 9.407], [1.656, 0.663, 5.125], [4.255, 4.929, 10.182], [3.709, 7.098, 5.1], [5.331, 6.957, 8.338], [9.894, 7.426, 2.657], [3.11, 3.176, 8.471], [3.135, 8.427, 0.557], [7.316, 0.302, 0.393], [8.437, 2.042, 5.044], [9.588, 5.842, 9.423], [0.012, 9.823, 1.744], [10.389, 5.785, 4.289], [7.627, 7.789, 9.967], [6.946, 4.697, 9.907], [10.131, 7.776, 0.12], [10.776, 8.131, 8.433], [3.383, 5.629, 7.422], [4.8, 2.172, 0.578], [10.429, 4.211, 1.68], [1.628, 4.824, 5.457], [1.18, 4.633, 9.904], [8.486, 3.441, 8.022], [3.589, 0.161, 10.789], [3.912, 1.584, 3.945], [0.497, 10.149, 7.222], [7.858, 10.543, 3.438], [1.605, 7.778, 3.536], [4.435, 2.184, 6.288], [3.455, 9.115, 8.837], [1.259, 9.983, 10.066], [10.61, 1.797, 6.81], [4.972, 9.885, 6.68], [4.045, 4.275, 4.697], [2.798, 3.519, 1.284], [5.75, 3.479, 8.0], [5.98, 6.311, 5.705], [8.252, 8.924, 1.452], [6.779, 7.255, 3.043], [2.273, 0.611, 2.412], [2.245, 6.693, 9.253], [1.229, 1.826, 0.507], [7.431, 10.753, 5.992], [10.339, 1.618, 2.74], [0.06, 5.814, 7.313], [9.932, 10.687, 5.052], [6.033, 8.973, 4.511], [4.227, 7.566, 2.912], [10.512, 8.098, 5.684], [5.824, 9.291, 1.478], [7.711, 2.603, 2.067], [9.602, 4.294, 6.081], [3.299, 9.701, 4.165], [4.748, 1.131, 8.665], [7.14, 1.928, 9.52], [7.896, 4.902, 3.171], [5.895, 9.952, 9.643], [6.103, 2.921, 4.176], [8.428, 6.022, 1.041], [2.131, 8.037, 6.808], [5.661, 6.737, 0.615], [5.771, 4.467, 1.982]], "Si": [[9.835, 8.614, 1.507], [2.781, 0.433, 3.97], [4.421, 2.526, 7.859], [6.892, 3.598, 2.963], [7.081, 3.452, 8.893], [4.604, 2.792, 4.799], [0.293, 0.513, 5.991], [8.823, 6.846, 10.46], [0.62, 8.467, 6.942], [8.411, 0.453, 4.751], [6.513, 6.873, 7.107], [8.416, 1.06, 10.252], [2.79, 9.591, 10.31], [0.133, 5.163, 5.741], [3.075, 8.11, 3.963], [6.381, 9.549, 6.007]]}}, "run_times": ["melt and quench on the learned potential PET-MAD-S 1.6, 3 runs (103 atoms): 3,483 to 9,399 s each on 4 vCPUs (AMD EPYC, Intel Xeon).", "r²SCAN+rVV10 relaxation in VASP, 6 runs (98 to 103 atoms): 184 to 324 s each on 16 vCPUs (AMD EPYC, Intel Xeon).", "r²SCAN response to a field in VASP, 4 runs (98 to 103 atoms): 672 to 930 s each on 16 vCPUs (AMD EPYC, Intel Xeon).", "r²SCAN+rVV10 force constants in VASP, 4 runs (98 to 103 atoms): 331 to 499 s each on 16 vCPUs (AMD EPYC, Intel Xeon).", "r²SCAN+rVV10 elastic constants in VASP, 6 runs (98 to 103 atoms): 525 to 809 s each on 16 vCPUs (AMD EPYC, Intel Xeon).", "HSE06 levels in VASP, 4 runs (98 to 103 atoms): 75 to 126 s each on 16 vCPUs (AMD EPYC, Intel Xeon).", "r²SCAN optical spectrum in VASP, 4 runs (98 to 103 atoms): 328 to 542 s each on 16 vCPUs (AMD EPYC, Intel Xeon).", "melt and quench on the learned potential PET-MAD-S 1.6 (with VASP's single points, to correct its pressure), 3 runs (98 to 103 atoms): 2,714 to 5,509 s each on 4 vCPUs (AMD EPYC, Intel Xeon)."]}